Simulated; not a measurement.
{"formula": "La2SnO5", "space_group": "Pbam", "property": "relaxed structure and formation energy", "method": {"name": "r²SCAN", "program": "dft", "known_error": "On oxides and halides in our tests, it missed measured formation enthalpies by 0.07 eV per atom and volumes by 1% on average. Its competing phases and elements may have used any of our builds. Put on one zero, their energies agreed within 0.13 meV per atom in nine of ten, but about one magnetic run in fifty ended in another state."}, "notes": ["A learned potential took the relaxation's first steps, and DFT finished it. No distortion of lower symmetry was looked for, except any that an order of spins or orbitals brings, so the crystal may be unstable against one.", "The values with spin–orbit coupling rest on a further run, with no atom moved. All the others leave it out.", "The hull is built from a list of measured and predicted phases of these elements, in the same method. Most of those were relaxed by a learned potential and then loosely by DFT, which in a few left the potential's cell as it was.", "A label such as O1 counts that element's sites, in the structure's order.", "The formation energy is relative to double hcp La, grey Sn and O₂ molecules.", "Our list of phases has no other structure of this formula, so none was compared.", "The gap in r²SCAN is typically 20 to 30% too narrow, by our tests."], "structure": {"cell": {"a": 6.606, "b": 9.72, "c": 3.393}, "sites": [["La", "4g", 0.0582, 0.3322, 0], ["Sn", "2b", 0, 0, 0.5], ["O", "2d", 0, 0.5, 0.5], ["O", "4g", 0.1692, 0.0732, 0], ["O", "4h", 0.1455, 0.8111, 0.5]], "relaxed_in": "r²SCAN", "before_relaxation": {"source": "a calculated one from the Open Quantum Materials Database", "space_group": "Pbam", "cell": {"a": 6.571, "b": 9.696, "c": 3.399}, "sites": [["La", "4g", 0.0583, 0.3325, 0], ["Sn", "2b", 0, 0, 0.5], ["O", "2d", 0, 0.5, 0.5], ["O", "4g", 0.172, 0.0743, 0], ["O", "4h", 0.1469, 0.8086, 0.5]]}}, "values": {"formation_energy_eV_per_atom": -3.005, "energy_above_hull_meV_per_atom": 80, "cohesive_energy_eV_per_atom": 6.17, "band_gap_eV": 2.83, "gap_is_direct": false, "least_direct_gap_eV": 2.85, "density_g_per_cm3": 7.26, "volume_Å3_per_atom": 13.62, "magnetic_order": "none", "formation_energy_with_spin_orbit_eV_per_atom": -3.003, "band_gap_with_spin_orbit_eV": 2.83, "least_direct_gap_with_spin_orbit_eV": 2.86, "dimensions_of_bonding": 3, "is_polar": false, "nearest_neighbours_Å": {"Sn–O": 2.07, "La–O": 2.38}, "neighbours": {"La": "9 O at 2.38 to 2.95 Å", "Sn": "6 O (2 at 2.07 and 4 at 2.15 Å) [SnO₆ octahedron, angles 76 to 104°]", "O1": "4 La at 2.38 Å", "O2": "2 Sn at 2.15 Å (104° apart) and 3 La (1 at 2.62, 1 at 2.73 and 1 at 2.95 Å)", "O3": "1 Sn at 2.07 Å and 4 La (2 at 2.57 and 2 at 2.60 Å)"}, "shortest_distances_of_other_pairs_Å": {"La–La": 3.35, "Sn–Sn": 3.39, "La–Sn": 3.67}, "lowest_mixture_of_other_formulas": [{"formula": "La2Sn2O7", "space_group": "Fd-3m", "share_of_atoms": 0.688, "formation_energy_eV_per_atom": -2.813, "structure_is_from": "the Materials Project"}, {"formula": "La2O3", "space_group": "P-3m1", "share_of_atoms": 0.312, "formation_energy_eV_per_atom": -3.683, "structure_is_from": "the Materials Project"}], "energy_above_that_mixture_meV_per_atom": 80}, "notes_on_the_results": {"notes": ["Through its 9 O, La shares faces with 5 La, edges with 4 Sn, and corners with 8 La and 2 Sn. Through its 6 O, Sn shares edges with 8 La and 2 Sn, and corners with 4 La.", "No moments survive from a start with parallel spins.", "The band gap is indirect, from a point near k = (0, 0, 0.11) to Γ. At their nearest, the two edges' k-points lie 0.21 Å⁻¹ apart. The least direct gap lies at Γ. Here k is in the reciprocal axes of the conventional cell."]}, "run_times": {"relaxation_and_ground_state": ["The learned potential PET-MAD, first guess at the structure, which DFT may not use (16 atoms): 11 s on 4 vCPUs (AMD EPYC).", "r²SCAN single point, 3 runs (16 atoms): from 7 s (24 k-points) to 17 s (48 k-points, spin-polarised) on 4 vCPUs (AMD EPYC), summing to 40 s.", "r²SCAN relaxation (16 atoms, 48 k-points, 5 steps): 17 s on 4 vCPUs (AMD EPYC).", "r²SCAN single point with band energies (16 atoms, 48 k-points, bands at 91 k-points): 7 s on 16 vCPUs (AMD EPYC).", "r²SCAN single point with band energies (16 atoms, 48 k-points, bands at 11 k-points): 10 s on 4 vCPUs (AMD EPYC).", "r²SCAN+SOC single point with band energies (16 atoms, 24 k-points, bands at 12 k-points): 14 s on 16 vCPUs (AMD EPYC).", "Together these used 11 vCPU-minutes."]}}